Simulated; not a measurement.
{"formula": "KLiU2S5", "space_group": "I4/mcm", "property": "magnetic ordering temperature, exchange couplings and magnons", "method": {"name": "r²SCAN linear response, with a classical Monte Carlo", "program": "The DFT code and UppASD 6.0.2", "known_error": "Our tests had too few crystals with such spins to give its error."}, "notes": ["These values belong to the calculated collinear order, which may well not be the real one, and another order would have others.", "The spins are turned slightly, with all the electrons free to relax, and the energy is mapped on E = −Σ J e·e over pairs of unit vectors, so a positive J favours parallel spins.", "The response is on a k-mesh of 45 points, with 372 empty bands and a smearing of 0.05 eV.", "The Curie–Weiss temperature is much rougher than an ordering temperature, and can have the wrong sign where couplings compete.", "With the same couplings, quantum spins S would have mean-field and Curie–Weiss temperatures (S + 1)/S times as large as these classical ones.", "The remaining notes are on the crystal's structure and ground state.", "A partly filled 5f shell has several states in r²SCAN, and a calculation can end in one that is up to 0.1 eV per atom above the lowest, with another gap and another ranking of the magnetic orders.", "The ground state's moments on uranium are the spins alone, without the orbital moments that spin–orbit coupling brings. The real moments on uranium, and their order, may be quite different, or they may vanish.", "r²SCAN puts the filled 5f levels of uranium too high and the empty ones too low, so the real gap may be much wider than r²SCAN's.", "With spin–orbit coupling a gap in r²SCAN is usually too narrow, so it needn't be nearer the real one than the gap without.", "r²SCAN can choose the wrong magnetic order, or give one to a crystal that really has none."], "caution": "Some of these results are doubtful; see the notes after them.", "values": {"neel_temperature_K": null}, "structure": {"cell": {"a": 7.666, "c": 13.924}, "sites": [["K", "4a", 0, 0, 0.25], ["Li", "4b", 0, 0.5, 0.25], ["U", "8h", 0.1638, 0.6638, 0], ["S", "4c", 0, 0, 0], ["S", "16l", 0.1444, 0.6444, 0.3775]], "relaxed_in": "r²SCAN", "starting_structure": "a calculated one from the Alexandria database"}, "ground_state": {"method": "r²SCAN", "program": "dft", "energy_above_hull_meV_per_atom": 6, "magnetic_order": "antiferromagnetic"}, "notes_on_the_results": {"notes": ["Because of the f moments of U, none of the figures below is given as a value.", "In this calculation it is an insulator. Its spins are U 1.96 μB, with what they induce around them. Spin–orbit coupling is left out, and the functional describes the f moments of U badly, so what follows may be far from the truth.", "The chief couplings in meV, each with the first atom's number of such neighbours and how their spins lie: U–U +1.47 (0.5 at 3.55 Å, opposed), +0.80 (0.5 at 3.55 Å, opposed), +3.13 (4 at 4.05 Å, half opposed), +1.39 (2 at 5.73 Å, parallel), −0.60 (1 at 7.29 Å, opposed), +0.32 (4 at 7.41 Å, half opposed), 0.00 (4 at 7.41 Å, half opposed), −0.12 (4 at 7.67 Å, opposed).", "All of one atom's couplings add up to: U +3.11 meV. In such a sum each counts as positive where it favours this order. The model fades them out between 7 and 14 Å, and each sum is of the faded ones, though the chief couplings are given whole. Pairs that the crystal's symmetry relates have different couplings in this order, which no Heisenberg model on a rigid lattice would give. The couplings are therefore averaged, and then add up to: U +2.70 meV. In the model, parallel spins lie 7.1 meV per spin below this order, with the structure held.", "Cooled in UppASD, the model ends in another collinear order, 7.1 meV per spin below this order. That gain is 84.0% of the cooled state's energy. In that state the U–U pairs at 3.55 Å that are opposed in this order have a mean cosine of +1.00, and the U–U pairs at 4.05 Å that are opposed in this order have a mean cosine of +1.00. That is for the averaged couplings. With those that were calculated, a small turn lowers this order's energy markedly, so a canted state or another order may lie lower.", "In a classical Monte Carlo (UppASD) the cooled state orders at 39 K, against 65 K in mean field. That state isn't the collinear order that was calculated. Couplings from small turns may not hold so far from the calculated order, so they suggest only that turning some spins would lower it. In one direction its order has next to no stiffness, since its layers or chains are hardly coupled or since couplings cancel, and a lone layer or chain of such spins never quite orders. So the Monte Carlo's figure is only an estimate: the temperature at which the order spreads across the finite sample that was simulated, or across one of its layers. Whether and where the real crystal orders would depend on its anisotropy and on quantum fluctuations, which are left out. The Curie–Weiss temperature is +65 K for these classical spins.", "In our tests this response put near neighbours' couplings up to about 4 meV too far in favour of the order that it started from. With couplings as weak as these, that can decide whether the order is stable, and raise its temperature and its magnons' energies and speeds.", "The remaining notes are on the crystal's structure and ground state.", "The ground state's band edges weren't searched for again with spin–orbit coupling, so its gap with that may be too wide."]}, "run_times": {"this_property": ["r²SCAN single point (36 atoms, 3×3×3 k-mesh, spin-polarised, light settings): 15 s on 16 vCPUs (Intel Xeon).", "r²SCAN single point with exchange couplings (36 atoms, 45 k-points, spin-polarised): 22 min on 32 vCPUs (Intel Xeon).", "UppASD, classical Heisenberg Monte Carlo temperature scan with the model's ground state (8 spins and 440 couplings per cell, supercells of some thousands of spins): 19 s on 16 vCPUs (Intel Xeon).", "Together these used 12 vCPU-hours."]}}